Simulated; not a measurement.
{"formula": "EuV2O2F8", "space_group": "P-1", "property": "electric field gradients and quadrupole couplings", "method": {"name": "r²SCAN+rVV10", "program": "dft", "known_error": "In our tests on 74 crystals, none a known magnet or with a U, 83 quadrupole couplings lay typically 10% from the measured ones, but small ones can be far off, and in four salts with nearly degenerate d orbitals Fe's Mössbauer splittings were mostly 1.6 to 3 times too large."}, "notes": ["The gradients are for atoms at rest. Vzz is the tensor's principal value of largest size. A coupling is the size of eQVzz/h, for the isotope's tabulated quadrupole moment Q (Stone, IAEA, INDC(NDS)-0833, 2021). A site's number counts its element's sites in the structure's order.", "Spin–orbit coupling is left out, which can move the gradients at and beside Eu. In our tests it moved some heavy elements' by next to nothing, and Bi's in Bi₂Se₃ by over half.", "The gradients are those of the magnetic state, whose order, uneven filling of the orbitals or slight distortion can give a site a gradient or an asymmetry that the structure's symmetry forbids. Where it makes a site's atoms differ, the largest is given. An NQR line leaves out the hyperfine field of that order, which would split it.", "The remaining notes are on the crystal's structure and ground state.", "r²SCAN can make the volume of a compound of divalent Eu 5% too small. It also binds trivalent Eu too weakly, by about 0.6 eV for each Eu atom beyond its usual error, in our test against measurement."], "caution": "Some of these results are doubtful; see the notes after them.", "values": {"sites": {"Eu": {"Vzz_1e21_V_per_m2": null}, "V": {"Vzz_1e21_V_per_m2": -0.89, "asymmetry": 0.93, "Vzz_axis": "at 58° to its shortest bond (to O)", "isotope": "51V", "quadrupole_coupling_size_MHz": 1.12, "highest_NQR_line_MHz": 0.218}, "O": {"Vzz_1e21_V_per_m2": -1.47, "asymmetry": 0.22, "isotope": "17O", "quadrupole_coupling_size_MHz": 0.908, "highest_NQR_line_MHz": 0.27}, "F1": {"Vzz_1e21_V_per_m2": 8.04, "asymmetry": 0.35}, "F2": {"Vzz_1e21_V_per_m2": 8.97, "asymmetry": 0.04}, "F3": {"Vzz_1e21_V_per_m2": 8.26, "asymmetry": 0.39}, "F4": {"Vzz_1e21_V_per_m2": 8.86, "asymmetry": 0.39}}}, "structure": {"cell": {"a": 4.873, "b": 5.303, "c": 6.925, "alpha": 106.29, "beta": 106.17, "gamma": 90.6}, "sites": [["Eu", "1a", 0, 0, 0], ["V", "2i", 0.3472, 0.3504, 0.7339], ["O", "2i", 0.3688, 0.2787, 0.5055], ["F", "2i", 0.0157, 0.166, 0.7133], ["F", "2i", 0.1551, 0.6474, 0.7615], ["F", "2i", 0.3188, 0.4263, 0.0962], ["F", "2i", 0.4675, 0.9111, 0.1661]], "relaxed_in": "r²SCAN+rVV10", "starting_structure": "a guess, made by putting other elements into another crystal's structure, and relaxing or resizing it with learned potentials"}, "ground_state": {"method": "r²SCAN+rVV10", "program": "dft", "energy_above_hull_meV_per_atom": 0, "magnetic_order": "ferromagnetic", "kind_of_order_is_decided_in_this_method": false}, "notes_on_the_results": {"notes": ["In 10²¹ V/m², Vzz comes out as +7.83 (asymmetry 0.73) at Eu. That isn't given as a value, since the f shell isn't half full, and this calculation can't be relied on for which of its orbitals are filled.", "By Löwdin's projections, V's d orbitals hold 3.11 electrons, and dxy + dx²−y² − (dxz + dyz)/2 − dz² is +0.03, with z along the axis of Vzz. These counts move charge from anions to cations, so they compare only between sites with like neighbours, and to about 0.03 electron. A positive imbalance makes Vzz more positive, but uneven p orbitals, which aren't counted, often outweigh it.", "At O, F1, F2, F3 and F4, a coarser mesh of k-points may change the gradient by up to a quarter, or by 0.04 × 10²¹ V/m² where it is small.", "Where the asymmetry is near 1, Vzz's sign and axis say little.", "The remaining notes are on the crystal's structure and ground state.", "The crystal's relaxation moved far from the starting structure.", "Its Eu has a moment of about 6 μB, which marks it as trivalent, or nearly so. The real trivalent ion has no moment in its ground state, since its orbital moment, which is left out here, cancels its spin. r²SCAN+rVV10 also puts its one empty majority-spin 4f level at or just above the Fermi level, which closes any real gap or makes it far too narrow.", "The magnetic order is undecided, since the lowest states are too close to rank with confidence.", "The ground state's Fermi level lies about 0.1 eV above a gap of about 0.4 eV, with 1 electron between them for every 13 atoms. r²SCAN puts europium's filled 4f states too high, which often closes a gap, and then makes its magnetic order unreliable. In that functional the crystal's electrons nearly fill whole bands, so the real one may well be a semiconductor.", "r²SCAN+rVV10 can choose the wrong magnetic order in a metal."]}, "run_times": {"this_property": ["r²SCAN+rVV10 single point with electric field gradients, 2 runs (13 atoms, spin-polarised): 91 s (560 k-points) and 2.3 min (1,188 k-points) on 16 vCPUs (AMD EPYC).", "r²SCAN+rVV10 single point (13 atoms, 624 k-points, spin-polarised): 2.6 min on 16 vCPUs (Intel Xeon).", "Together these used 1.7 vCPU-hours."]}}